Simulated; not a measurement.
{"formula": "RbBa2NpS5", "space_group": "Immm", "property": "effective masses", "method": {"name": "r²SCAN+rVV10 without spin–orbit coupling or phonons, as the bare bands' conductivity masses, averaged over each edge's carriers at 300 K", "program": "The DFT code and BoltzTraP2 26.3.1", "known_error": "We have no test on magnets or on bands as narrow as its electrons', whose masses depend strongly on the functional, and whose real carriers often hop as small polarons."}, "notes": ["A carrier's mass is the harmonic mean over directions.", "The distance to the next band is the least at one k-point, among the states within 0.1 eV of the edge.", "The moments are held in their order, which a real crystal may have lost at 300 K. Another order, even of nearly the same energy, can halve or double a heavy mass.", "Values are capped at 50 mₑ. A heavier mass is only rough, and the interpolation's noise can make it far too light.", "In reality an actinide's 5f bands are much changed by spin–orbit coupling and by correlation, which are left out, so the figures for any edge that is made of them are only a rough guide.", "The remaining notes are on the crystal's structure and ground state.", "A partly filled 5f shell has several states in r²SCAN, and a calculation can end in one that is up to 0.1 eV per atom above the lowest, with another gap and another ranking of the magnetic orders.", "The ground state's moments on neptunium are the spins alone, without the orbital moments that spin–orbit coupling brings. The real moments on neptunium, and their order, may be quite different, or they may vanish.", "r²SCAN puts the filled 5f levels of neptunium too high and the empty ones too low, so the real gap may be much wider than r²SCAN's.", "The ground state's two gaps alone don't show whether spin–orbit coupling has inverted the bands.", "With spin–orbit coupling a gap in r²SCAN+rVV10 is usually too narrow, unless the bands are inverted, so it needn't be nearer the real one than the gap without.", "r²SCAN+rVV10 can choose the wrong magnetic order, or give one to a crystal that really has none."], "caution": "Some of these results are doubtful; see the notes after them.", "values": {"electron_mass_mₑ": 3.1, "electron_masses_by_direction_mₑ": {"along a": 1.1, "along c": 33, "along b": "over 50"}, "electron_density_of_states_mass_mₑ": 5.8, "effective_density_of_conduction_states_at_300_K_per_cm3": 3.5e+20, "distance_to_the_next_conduction_band_of_its_spin_eV": 0.07, "hole_mass_mₑ": 2.9, "hole_masses_by_direction_mₑ": {"along a": 1.0, "along b": 16, "along c": "over 50"}, "hole_density_of_states_mass_mₑ": 4.8, "effective_density_of_valence_states_at_300_K_per_cm3": 2.6e+20, "distance_to_the_next_valence_band_of_its_spin_eV": 0.28}, "structure": {"cell": {"a": 5.138, "b": 7.515, "c": 14.756}, "sites": [["Rb", "2a", 0, 0, 0], ["Ba", "4j", 0.5, 0, 0.2892], ["Np", "2c", 0.5, 0.5, 0], ["S", "2d", 0.5, 0, 0.5], ["S", "8l", 0, 0.2331, 0.3698]], "relaxed_in": "r²SCAN+rVV10", "starting_structure": "a calculated one from the Alexandria database"}, "ground_state": {"method": "r²SCAN+rVV10", "program": "dft", "energy_above_hull_meV_per_atom": 81, "magnetic_order": "antiferromagnetic", "kind_of_order_is_decided_in_this_method": false}, "notes_on_the_results": {"notes": ["Spin–orbit coupling, which is left out, takes much of r²SCAN+rVV10's gap, so the real masses may be far from these, and even several times lighter.", "Electrons: 1.07 mₑ along a, 33.3 along c and 120 along b, with a harmonic mean of 3.08. Their density-of-states mass, with all bands and valleys, is 5.79 mₑ. At the edge's own wavevector, the next band of its spin lies 0.16 eV higher. Among the states within 0.1 eV of the edge, that vertical distance falls to about 0.07 eV.", "Holes: 1.04 mₑ along a, 16.2 along b and 360 along c, with a harmonic mean of 2.91. Their density-of-states mass, with all bands and valleys, is 4.81 mₑ. At the edge's own wavevector, the next band of its spin lies 0.39 eV lower. Among the states within 0.1 eV of the edge, that vertical distance falls to about 0.28 eV.", "The gap of these bands, 0.57 eV, is well under HSE06's, 1.44, so their edges may be other states than the real ones, or have other shapes.", "The magnetic cell is twice as large as the crystal's primitive cell. That folds the bands, so the next band can be the same one, brought from another wavevector.", "The remaining notes are on the crystal's structure and ground state.", "The magnetic order is undecided, since the lowest states are too close to rank with confidence."]}, "run_times": {"this_property": ["r²SCAN+rVV10 single point with band energies, 6 runs (18 atoms, 128 k-points, spin-polarised): from 84 s (bands at 36 k-points) to 2.4 min (bands at 320 k-points) on 16 vCPUs, summing to 11 min.", "BoltzTraP2, band interpolation and Boltzmann transport (18 atoms, 16 bands, 370 irreducible k-points): 5 s on 4 vCPUs (AMD EPYC).", "Together these used 3.1 vCPU-hours."]}}